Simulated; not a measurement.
{"formula": "TlRuTeO6", "space_group": "P312", "property": "orbital make-up of the electronic states", "method": {"name": "r²SCAN, with Löwdin's projections of the states", "program": "our DFT code", "known_error": "In our tests on 61 crystals, our DFT code and VASP agreed within 0.05 eV on a centre and 1 point on a share nine times in ten, but another choice of orbitals often changes a share by 10 to 60% of itself, and typically moves a centre by 0.1 eV, or by 0.3 for an early metal's d and 0.7 for a metal's p."}, "notes": ["Our DFT code projects the states on free atoms' orbitals, made orthogonal by Löwdin's method, and our own script averages over energy, so counts and shares are approximate.", "A shell's centre is the mean energy of the middle 80% of its filled states, over all its element's atoms, and its marks are the means around their 10% and 90% points. Its count includes its share of the bonds, so a formally empty shell has one too.", "What a shell has below the lowest energy that is counted, as in the 2s bands of N, O and F, is left out, so its count can be short.", "Energies are from the valence-band top, and states are counted down to −12 eV, or −17 for Tl 6s and Te 5s. A shell may have gaps between its marks, so its centre is a mean and needn't be a level. Weight in a distant band can pull a mark far out, and the centre too.", "The shares of the highest filled and the lowest empty state are means over any states that are degenerate with them. Those within 0.3 eV can differ, since a flatter band nearby can outweigh that state.", "The rest of the states lies in shells that aren't named, such as most elements' outer s, or in no orbital, as between the atoms. Most metals' empty p shells aren't projected on, so their neighbours' counts and shares take in part of that weight.", "These states are calculated without spin–orbit coupling, which would split Te 5p and Tl 6p.", "The remaining notes are on the crystal's structure and ground state.", "The magnetic orders were compared without spin–orbit coupling, which is strong on Ru, and can change which is lowest.", "r²SCAN can choose the wrong magnetic order, or give one to a crystal that really has none."], "caution": "The crystal's structure or ground state is in some doubt; see the notes after the results.", "structure": {"cell": {"a": 5.202, "c": 6.176}, "sites": [["Tl", "1a", 0, 0, 0], ["Ru", "1d", "1/3", "2/3", 0.5], ["Te", "1f", "2/3", "1/3", 0.5], ["O", "6l", -0.0015, 0.3789, 0.6748]], "relaxed_in": "r²SCAN", "starting_structure": "a calculated one from the Alexandria database"}, "values": {"filled_shells": {"Tl 6s": {"electrons_per_atom": 1.9, "centre_eV": -2.29, "lower_mark_eV": -5.1, "upper_mark_eV": -0.3}, "Tl 6p": {"electrons_per_atom": 0.4, "centre_eV": -3.26, "lower_mark_eV": -6.0, "upper_mark_eV": -1.2}, "Ru 4d": {"electrons_per_atom": 5.6, "centre_eV": -4.16, "lower_mark_eV": -6.8, "upper_mark_eV": -0.6}, "Te 5s": {"electrons_per_atom": 0.8, "centre_eV": -9.99, "lower_mark_eV": -10.3, "upper_mark_eV": -6.2}, "Te 5p": {"electrons_per_atom": 1.3, "centre_eV": -5.96, "lower_mark_eV": -7.0, "upper_mark_eV": -3.0}, "O 2p": {"electrons_per_atom": 4.9, "centre_eV": -3.29, "lower_mark_eV": -6.4, "upper_mark_eV": -1.2}}, "shares_within_0.3_eV_of_the_valence_band_top_percent": {"O 2p": 52, "Ru 4d": 24, "Tl 6s": 19, "Te 5p": 1, "the rest": 3}, "shares_within_0.3_eV_of_the_conduction_band_bottom_percent": {"Ru 4d": 60, "O 2p": 31, "Te 5s": 4, "Te 5p": 1, "Tl 6p": 1, "the rest": 2}, "shares_of_the_highest_filled_state_percent": {"O 2p": 56, "Tl 6s": 41, "Te 5p": 1, "the rest": 3}, "shares_of_the_lowest_empty_state_percent": {"Ru 4d": 60, "O 2p": 30, "Te 5s": 5, "Te 5p": 1, "Tl 6p": 1, "the rest": 3}}, "ground_state": {"method": "r²SCAN", "program": "our DFT code", "energy_above_hull_meV_per_atom": 24, "magnetic_order": "antiferromagnetic", "kind_of_order_is_decided_in_this_method": false}, "notes_on_the_results": {"notes": ["The remaining notes are on the crystal's structure and ground state.", "The magnetic order is undecided, since the states that were compared may fill their orbitals differently.", "Without a U, the gap in r²SCAN of a compound with moments on an open d shell can be several times too narrow."]}, "run_times": {"this_property": ["Our DFT code, r²SCAN single point with density of states (18 atoms, 96 k-points, 768-point k-mesh for the density of states, spin-polarised): 61 s on 16 vCPUs (AMD EPYC)."]}}